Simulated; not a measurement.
{"formula": "Co4GeB", "space_group": "Pnma", "property": "a calculation that gave no result", "of": {"calculation": "magnetocrystalline anisotropy", "settings": {"functional": "r2SCAN", "self-consistent": false}}, "method": {"name": "magnetocrystalline anisotropy, for the crystal as relaxed in r²SCAN", "program": "dft"}, "notes": ["The remaining notes are on the crystal's structure and ground state.", "r²SCAN puts the magnetic metals Cr, Fe and Co too low in energy beside many of their compounds, so one that has been made can seem unstable, most of all where that element is among its competing phases.", "r²SCAN can give a metal moments that are too large, or that the real one lacks, and can choose the wrong order."], "caution": "The crystal's structure or ground state is in some doubt; see the notes after the results.", "structure": {"cell": {"a": 6.102, "b": 2.769, "c": 14.584}, "sites": [["Co", "4c", -0.0004, 0.25, 0.0645], ["Co", "4c", 0.3539, 0.25, 0.962], ["Co", "4c", 0.3775, 0.25, 0.144], ["Co", "4c", 0.4286, 0.25, 0.7062], ["Ge", "4c", 0.2501, 0.25, 0.3153], ["B", "4c", 0.2499, 0.25, 0.5587]], "relaxed_in": "r²SCAN", "starting_structure": "a calculated one from the Alexandria database"}, "ground_state": {"method": "r²SCAN", "program": "dft", "energy_above_hull_meV_per_atom": 83, "magnetic_order": "antiferromagnetic", "kind_of_order_is_decided_in_this_method": false}, "notes_on_the_results": {"notes": ["The anisotropy is not settled, since the spins' response to spin–orbit coupling comes out unstable. An unstable response may be the method's fault, or the calculated collinear order may be no minimum.", "The remaining notes are on the crystal's structure and ground state.", "The magnetic order is undecided, since the lowest states are too close to rank with confidence."]}, "run_times": {"this_calculation": ["r²SCAN single point with force-theorem magnetic anisotropy, stopped by an error, 2 runs (24 atoms, 200 k-points, spin-polarised): 4.0 to 4.2 min each on 16 vCPUs (AMD EPYC).", "r²SCAN single point with force-theorem magnetic anisotropy, stopped by an error (24 atoms, 200 k-points, spin-polarised): 9.7 min on 32 vCPUs (Intel Xeon).", "Together these used 7.3 vCPU-hours."]}}